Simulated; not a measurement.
{"reaction": "WI6 + NH3 → WI5(NH2) + HI", "what": "Exchange of I in tungsten hexaiodide with NH3, in the gas", "ligands": {"NH2": "amido"}, "about": "Each species is calculated as one uncharged molecule in vacuum, in its lowest form found, whatever its form in a real solid, liquid or vapour. Molecules are chosen to fill series, and some have never been made.", "series": ["Exchange of X in WX6 with NH3, in the gas"], "method": {"program": "The DFT code, in Gaussian basis sets, with all electrons and scalar relativity (X2C).", "structures": "Shapes, conformers and spins were searched with the learned potential OrbMol-v2. The lowest few of each spin were then relaxed in PBE0-D3(BJ), which also gave the harmonic vibrations. That used x2c-TZVPPall on C and H, and the energies' basis on other atoms.", "energies": "Single points on those structures, each with a search for lower electronic states, in x2c-TZVPPall (quadruple zeta from K on) with added diffuse functions, and with no counterpoise correction. Open shells are unrestricted, and so is a singlet where that lowers it. Each species has the spin that is lowest in ωB97M-V, which is the main method. ωB97M(2) is a double hybrid.", "CCSD(T)": "On restricted Hartree–Fock orbitals, in x2c-TZVPPall, plus MP2's change on going to x2c-QZVPPall with added diffuse functions. Hf to Hg instead have cc-pwCVTZ-PP and cc-pwCVQZ-PP, with core potentials. The valence is correlated, with any shells just under it, and the rest is frozen. It isn't extrapolated to a complete basis.", "thermal_terms": "An ideal gas at 1 bar, of rigid rotors with PBE0-D3(BJ)'s unscaled harmonic vibrations. The entropy of modes under about 100 cm⁻¹ is damped by Grimme's formula. Only one conformer counts, so entropies and free energies of floppy molecules are rough. All the methods share these terms, and the spin–orbit shift.", "charges_and_bond_orders": "Intrinsic charges and spin populations come from the DFT code's own form of intrinsic atomic orbitals, and bond orders are Wiberg–Mayer indices in similar orbitals.", "spin_orbit_coupling": "Its shift is that of self-consistent two-component PBE0, in a triple-zeta basis with spin–orbit core potentials on heavy atoms. A light degenerate radical has its first-order lowering instead, and a free F, Cl or Br atom has its hydride's shift plus that lowering (an atom's from the DFT code's built-in PBE atom)."}, "check_against_measurements": "This reaction counts as unchecked, as the check had too few cases like it. On 30 measured exchange enthalpies (nearly all the mean, per ligand, of replacing all of a centre's halides, methyls or hydrides with HF or water), ωB97M-V is off by a mean of 5 kJ/mol (11%), and passes the marks that were set beforehand.", "check_of_the_search": "Of 139 random reactions that were searched again, with 2.5 times the effort and other random starts, 0 of 263 species and 2 of 32 saddles came out over 4 kJ/mol lower. The largest fall in a barrier was 41 kJ/mol (13%). The reaction enthalpies moved by a mean of 0.1 kJ/mol (0.04%). That leaves out 1 whose repeat hadn't ended.", "products_less_reactants": {"enthalpy_at_298_K_kJ_per_mol": {"ωB97M-V": -19.9, "PBE0-D3(BJ)": 10.2, "r²SCAN-D4": 9.2, "ωB97M(2)": 3.3, "CCSD(T)": -6.0}, "agreement": "The 5 values disagree on its sign. They span 30 kJ/mol, or 151% of ωB97M-V's.", "its_parts_kJ_per_mol": {"ωB97M-V electronic energy": -13.4, "spin–orbit shift": 4.4, "PBE0-D3(BJ) zero-point energy": -8.4, "heating to 298 K": -2.5}, "PBE0-D3(BJ)_entropy_at_298_K_J_per_mol_K": 26, "ωB97M-V_Gibbs_energy_at_1_bar_kJ_per_mol": {"298 K": -28, "500 K": -34, "700 K": -42}, "D3(BJ)_dispersion's_part_of_PBE0's_value_kJ_per_mol": 6.5}, "barrier": {"path": "One step, in the reactant's spin, in which one molecule of the co-reactant binds to the centre, and passes a hydrogen to the leaving ligand's donor atom. No other mechanism was searched, and one may be faster. Any complex of the two reactants isn't calculated here. Where a Lewis acid meets a base such as NH3 or H2O, the barrier from their complex can be higher by 100 kJ/mol or more.", "no_result": "In 48 tries the learned potential OrbMol-v2 found no saddle point that joins these reactants and products. That doesn't show that there is none."}, "species": [{"species": "WI6", "name": "tungsten hexaiodide", "formula": "I6W", "spin": "singlet", "starts_relaxed": {"by the learned potential": 16, "by DFT, until clearly higher": 3}, "in_PBE0-D3(BJ)": {"bonds_to_the_centre": [{"ligand": "I", "count": 6, "distances_Å": {"W–I": 2.678}, "bond_order": 0.98, "relaxed_force_constant_N_per_m": 111, "ligand's_intrinsic_charge_e": -0.13}], "angles_degrees": {"I–W–I": [90, 180]}, "centre's_charge_e": {"intrinsic": 0.78, "Bader": 1.66}, "dipole_moment_D": 0.01, "highest_filled_level_eV": -7.17, "orbital_gap_eV": 2.15, "zero_point_energy_kJ_per_mol": 9.4, "entropy_at_298_K_J_per_mol_K": 518, "strongest_harmonic_infrared_bands_[cm⁻¹,km/mol]": [[182, 268]], "atoms_Å": "W 0.000 0.000 0.000; I -0.745 -0.132 2.569; I 0.746 0.132 -2.569; I 0.401 -2.648 -0.019; I 2.542 0.379 0.756; I -2.541 -0.379 -0.756; I -0.400 2.648 0.020"}}, {"species": "NH3", "name": "ammonia", "formula": "H3N", "smiles": "N", "spin": "singlet"}, {"species": "WI5(NH2)", "name": "amidopentaiodotungsten", "formula": "H2I5NW", "spin": "singlet", "starts_relaxed": {"by the learned potential": 24, "by DFT, until clearly higher": 1}, "in_PBE0-D3(BJ)": {"bonds_to_the_centre": [{"ligand": "I", "count": 4, "distances_Å": {"W–I": 2.695}, "bond_order": 0.91, "relaxed_force_constant_N_per_m": 36, "ligand's_intrinsic_charge_e": -0.17}, {"ligand": "I", "count": 1, "distances_Å": {"W–I": 2.677}, "bond_order": 0.94, "relaxed_force_constant_N_per_m": 103, "ligand's_intrinsic_charge_e": -0.16}, {"ligand": "NH2", "count": 1, "distances_Å": {"W–N": 1.934}, "bond_order": 1.18, "relaxed_force_constant_N_per_m": 208, "ligand's_intrinsic_charge_e": -0.08}], "angles_degrees": {"I–W–I": [85, 88, 92, 93, 103, 165, 169], "I–W–N": [80, 85, 95, 172]}, "centre's_charge_e": {"intrinsic": 0.96, "Bader": 1.89}, "dipole_moment_D": 2.54, "highest_filled_level_eV": -6.87, "orbital_gap_eV": 2.09, "zero_point_energy_kJ_per_mol": 77.5, "entropy_at_298_K_J_per_mol_K": 530, "strongest_harmonic_infrared_bands_[cm⁻¹,km/mol]": [[178, 96], [186, 65], [708, 56], [1549, 113], [3544, 43]], "atoms_Å": "W 0.000 0.000 0.000; I -1.041 2.440 0.472; I -2.428 -1.133 -0.264; I 1.041 -2.456 0.220; I -0.129 0.368 -2.667; I 2.505 0.962 -0.212; N -0.014 -0.018 1.934; H -0.342 0.733 2.525; H 0.312 -0.806 2.475"}}, {"species": "HI", "name": "hydrogen iodide", "formula": "HI", "smiles": "I", "spin": "singlet"}], "run_times": ["search over shapes, conformers and spins, with the learned potential OrbMol-v2, 4 runs (2 to 9 atoms): 10 to 31 s each on 4 vCPUs (AMD EPYC).", "PBE0-D3(BJ) relaxations and vibrations, in the DFT code, 2 runs (7 to 9 atoms): 1,106 to 1,229 s each on 16 vCPUs (AMD EPYC).", "single points in four functionals, with PBE0's charges and bond orders, in the DFT code, 2 runs (7 to 9 atoms): 444 to 668 s each on 16 vCPUs (AMD EPYC).", "PBE0-D3(BJ) relaxations and vibrations, in the DFT code, 2 runs (2 to 4 atoms): 7 to 9 s each on 4 vCPUs (AMD EPYC).", "single points in four functionals, with PBE0's charges and bond orders, in the DFT code, 2 runs (2 to 4 atoms): 8 to 15 s each on 4 vCPUs (AMD EPYC).", "PBE0 single points without and with spin–orbit coupling, in the DFT code, 2 runs (7 to 9 atoms): 95 to 133 s each on 8 vCPUs (AMD EPYC).", "CCSD(T) in a triple-zeta basis, and MP2 in a quadruple-zeta one, in the DFT code, 2 runs (7 to 9 atoms): 41 to 119 s each on one H200.", "PBE0 single points without and with spin–orbit coupling, in the DFT code, 2 runs (2 to 4 atoms): 3 s each on 4 vCPUs (AMD EPYC).", "CCSD(T) in a triple-zeta basis, and MP2 in a quadruple-zeta one, in the DFT code, 2 runs (2 to 4 atoms): 3 s each on 4 vCPUs (AMD EPYC).", "search for the saddle point, with the learned potential OrbMol-v2 (11 atoms): 391 s on 4 vCPUs (Intel Xeon)."]}